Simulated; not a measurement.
{"formula": "Y3Sc4S8", "space_group": "C2/m", "property": "orbital make-up of the electronic states", "method": {"name": "r²SCAN, with Löwdin's projections of the states", "program": "our DFT code", "known_error": "In our tests on 61 crystals, our DFT code and VASP agreed within 0.05 eV on a centre and 1 point on a share nine times in ten, but another choice of orbitals often changes a share by 10 to 60% of itself, and typically moves a centre by 0.1 eV, or by 0.3 for an early metal's d and 0.7 for a metal's p."}, "notes": ["Our DFT code projects the states on free atoms' orbitals, made orthogonal by Löwdin's method, and our own script averages over energy, so counts and shares are approximate.", "A shell's centre is the mean energy of the middle 80% of its filled states, over all its element's atoms, and its marks are the means around their 10% and 90% points. Its count includes its share of the bonds, so a formally empty shell has one too.", "Energies are from the Fermi level, and states are counted down to −17 eV. A shell may have gaps between its marks, so its centre is a mean and needn't be a level. Weight in a distant band can pull a mark far out, and the centre too.", "Densities of states are of both spins, and are converged to about 5%, except beside narrow peaks and in dips. Those at the Fermi level are averaged over about 0.1 eV, so beside a steep edge they take in its tail.", "The rest of the states lies in shells that aren't named, such as most elements' outer s, or in no orbital, as between the atoms. Most metals' empty p shells aren't projected on, so their neighbours' counts and shares take in part of that weight.", "The d shells of Y and Sc are wide enough to take in part of the neighbours' states, so their weight in the filled states and at the Fermi level can be too high."], "values": {"filled_shells": {"Y 4d": {"electrons_per_atom": 2.1, "centre_eV": null, "lower_mark_eV": null, "upper_mark_eV": -0.5}, "Sc 3d": {"electrons_per_atom": 1.8, "centre_eV": null, "lower_mark_eV": null, "upper_mark_eV": -0.2}, "S 3p": {"electrons_per_atom": 4.7, "centre_eV": -5.08, "lower_mark_eV": -6.4, "upper_mark_eV": -3.8}}, "states_at_the_fermi_level_per_eV_per_atom": 0.39, "mean_states_per_eV_per_atom_in_ranges_from_the_fermi_level": {"−1.5 to 0 eV": 0.22, "−0.3 to 0 eV": 0.36, "0 to 0.3 eV": 0.5, "0 to 1.5 eV": 0.8}, "shares_at_the_fermi_level_percent": {"Sc 3d": 61, "Y 4d": 25, "S 3p": 8, "the rest": 7}, "states_at_the_fermi_level_per_eV_per_atom_of_its_element": {"Y 4d": 0.48, "Sc 3d": 0.88, "S 3p": 0.058}}, "structure": {"cell": {"a": 10.711, "b": 10.709, "c": 7.536, "beta": 134.67}, "sites": [["Y", "2a", 0, 0, 0], ["Y", "4f", 0.25, 0.25, 0.5], ["Sc", "2b", 0, 0.5, 0], ["Sc", "2d", 0, 0.5, 0.5], ["Sc", "4e", 0.25, 0.25, 0], ["S", "4g", 0, 0.2552, 0], ["S", "4h", 0, 0.2547, 0.5], ["S", "4i", 0.2596, 0, 0.0086], ["S", "4i", 0.2601, 0, 0.5105]], "relaxed_in": "r²SCAN", "starting_structure": "a calculated one from the Alexandria database"}, "ground_state": {"method": "r²SCAN", "program": "our DFT code", "energy_above_hull_meV_per_atom": 25, "magnetic_order": "none"}, "notes_on_the_results": {"notes": ["Part of Y 4d lies far down, among the s bands, which pull its lower mark down to −13.0 eV, and can pull its centre too, which comes out at −4.97 eV, so neither is given as a value.", "Part of Sc 3d lies far down, among the s bands, which pull its lower mark down to −9.5 eV, and can pull its centre too, which comes out at −3.62 eV, so neither is given as a value.", "Within 1.5 eV of the Fermi level the density of states, per eV and atom and averaged over about 0.1 eV, is highest (1.16) at +1.40 eV. Within 1.5 eV of the Fermi level it is lowest (0.069) at the lower end of that range."]}, "run_times": {"this_property": ["Our DFT code, r²SCAN single point with density of states (15 atoms, 252 k-points, 1,452-point k-mesh for the density of states): 58 s on 16 vCPUs (AMD EPYC)."]}}